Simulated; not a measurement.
{"formula": "Mn3OF5", "space_group": "C2/m", "property": "band gap", "method": {"name": "HSE06, without phonons or spin–orbit coupling", "program": "dft", "known_error": "In our tests on 44 magnetic insulators of 3d metals, HSE06 missed the measured gap, mostly an edge of absorption, by 0.7 eV on average, and was usually too wide."}, "notes": ["Whether the gap is direct is judged in the zone of the magnetic cell, which is twice as large as the crystal's primitive cell and folds its bands.", "The remaining notes are on the crystal's structure and ground state.", "r²SCAN+U can choose the wrong magnetic order, or give one to a crystal that really has none."], "values": {"band_gap_eV": 2.41, "gap_type": "indirect", "least_direct_gap_eV": 2.49, "sizes_of_the_largest_moments_within_atomic_spheres_μB": {"Mn": 4.26}}, "structure": {"cell": {"a": 9.264, "b": 7.018, "c": 7.426, "beta": 111.41}, "sites": [["Mn", "2a", 0, 0, 0], ["Mn", "2c", 0, 0, 0.5], ["Mn", "4i", 0.3406, 0, 0.8225], ["Mn", "4i", 0.3518, 0, 0.3452], ["O", "4i", 0.4358, 0, 0.6188], ["F", "4g", 0, 0.2958, 0], ["F", "4i", 0.1273, 0, 0.3107], ["F", "4i", 0.2508, 0, 0.0551], ["F", "8j", 0.162, 0.1923, 0.6813]], "relaxed_in": "r²SCAN+U (U = 1.7 eV on Mn)", "starting_structure": "a calculated one from the Materials Project"}, "ground_state": {"method": "r²SCAN+U", "program": "dft", "energy_above_hull_meV_per_atom": 21, "band_gap_eV": 1.25, "magnetic_order": "antiferromagnetic"}, "run_times": {"this_property": ["HSE06 single point with band energies (36 atoms, 3×3×3 k-mesh, bands at 8 k-points, spin-polarised): 1.8 min on 32 vCPUs (AMD EPYC)."]}}